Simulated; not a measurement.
{"formula": "YCuO2", "space_group": "P6_3/mmc", "property": "point defect", "of": {"defect": "Mg on Cu's site"}, "method": {"name": "HSE06 supercell at one k-point, with the atoms held where r²SCAN left them after a search in PBEsol, and corrected for its size", "program": "VASP 6.6.1, with our DFT code for the band gap and the permittivities, and pydefect 0.10.1 for the correction", "known_error": "Twenty donors' levels were 0.13 eV from measured ones on average, but the eight deeper than 0.1 eV were 0.3 off and the worst 1.2."}, "notes": ["Charges from +1 to −3 were calculated, in a supercell of 72 atoms whose images lie 10.6 Å apart. There, at one mean-value k-point, away from Γ, VASP relaxed 13 defect structures with PBEsol, and then, with r²SCAN, the best at each charge that the defect held. A relaxation stops, often at its first step in the second functional, once it is predicted to gain under 4 meV more in the first or 8 meV in the second, and that gain is counted. One that runs out of steps may have up to 50 meV left. The size correction (after Kumagai and Oba) uses a static permittivity of 7.7 to 11.6 by axis.", "This Mg has its usual valence at a charge of +1, so at −3 the last electrons may be trapped on the host's atoms beside it. Only the nearest neighbours are listed, so longer bonds may be left out.", "The remaining notes are on the crystal's structure and ground state.", "r²SCAN binds monovalent Cu in oxides too weakly against divalent Cu and the metal, by about 0.1 eV for each Cu atom in our test against measurement. So it makes Cu₂O unstable against CuO and Cu, though the real one is stable.", "r²SCAN puts Cu's and Ag's filled d levels too high, so such a compound's gap is typically 0.8 to 1.5 eV too narrow, and can close."], "caution": "Some of these results are doubtful; see the notes after them.", "structure": {"cell": {"a": 3.533, "c": 11.329}, "sites": [["Y", "2a", 0, 0, 0], ["Cu", "2c", "1/3", "2/3", 0.25], ["O", "4f", "1/3", "2/3", 0.0904]], "relaxed_in": "r²SCAN", "starting_structure": "a calculated one from the Materials Project"}, "values": {"host_band_gap_eV": 3.95, "stable_charges": [1, 0, -1, -3], "transition_levels": [{"charges": "+1/0", "above_valence_band_eV": 2.55, "below_conduction_band_eV": 1.39}, {"charges": "0/-1", "above_valence_band_eV": 2.66, "below_conduction_band_eV": 1.29}, {"charges": "-1/-3", "above_valence_band_eV": 3.54, "below_conduction_band_eV": 0.41}]}, "ground_state": {"method": "r²SCAN", "program": "our DFT code", "energy_above_hull_meV_per_atom": 20, "magnetic_order": "none"}, "notes_on_the_results": {"notes": ["VASP then ran HSE06 on five of the defect's structures and on the perfect cell, with the atoms held. Those are the states that were stable in r²SCAN or might become so, and the hybrid hasn't tested any other charge. The valence-band top is the perfect cell's highest level, moved by r²SCAN's step from its k-point to the true top, and the gap of 3.9 eV is HSE06's by our DFT code.", "As the Fermi level rises through the gap, the defect's charge goes from +1 to 0, then −1, then −3. (+1/0) lies 2.55 eV above the valence-band top and 1.39 eV below the conduction-band bottom. (0/−1) lies 2.66 eV above the valence-band top and 1.29 eV below the conduction-band bottom. (−1/−3) lies 3.54 eV above the valence-band top and 0.41 eV below the conduction-band bottom. It takes more than one electron at once (negative U), and there the charge −2 lies 0.22 eV higher.", "Counting from the valence-band top, the study from r²SCAN's energies, in the same gap, has (+1/0) at 2.51 eV; (0/−1) at 2.60 eV; (−1/−3) at 3.43 eV.", "At a charge of +1, it has 2 O at 1.86 Å, where Cu had 2 O at 1.81 Å. At a charge of 0, with one unpaired electron and 49% of the atoms' spin on two Cu, it has 2 O at 1.90 Å, where Cu had 2 O at 1.81 Å, and lies 0.5 Å off the site. At a charge of −1, it has 2 O at 1.90 Å, where Cu had 2 O at 1.81 Å, and lies 0.4 Å off the site. At a charge of −3, it has 2 O at 1.95 Å, where Cu had 2 O at 1.81 Å, and lies 0.3 Å off the site, and 4 Cu atoms have moved 0.7 to 0.8 Å towards the defect's site.", "The charge 0 is stable by only 0.06 eV, which is within this method's error, so it may not be stable at all. In the study in r²SCAN, the last electron at a charge of −3 is bound hardly more deeply, if at all, than one that traps itself in the perfect crystal, which gains perhaps 0.81 eV with its self-interaction avoided. So it may belong or pass to the host, and that charge may not be stable. HSE06 often makes so wide a gap too narrow, by a few tenths of an eV or, in the widest, by over 2 eV, so levels may lie further from one edge or both than is given, and one just inside the true gap may be missed."]}, "run_times": {"this_property": ["Our DFT code, r²SCAN single point (8 atoms, 98 k-points): 5 s on 4 vCPUs (Intel Xeon 6975P-C).", "Our DFT code, HSE06 single point with band energies (8 atoms, 98 k-points, bands at 2 k-points): 18 s on 16 vCPUs (AMD EPYC).", "Our DFT code, r²SCAN single point with band energies (8 atoms, 192 k-points, bands at 4 k-points): 6 s on 4 vCPUs (AMD EPYC).", "Our DFT code, r²SCAN DFPT Γ-point phonons, permittivity and Born charges with their ground state (8 atoms, 98 k-points, further k-points of its own for the field's response): 65 s on 4 vCPUs (Intel Xeon Platinum 8259CL).", "pydefect, finite-size charge corrections, 18 runs: 2 to 3 s each on 4 vCPUs (AMD EPYC), summing to 46 s.", "Its runs, timed or not, include those on the perfect crystal, and the semilocal search for the defect's structures."]}}